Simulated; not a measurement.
{"material": "monolayer PtSe₂ on Au(111)", "family": "contacts to monolayer semiconductors", "design": {"channel": "PtSe2", "contact": "Au", "face": null}, "system": "monolayer PtSe₂ on Au(111)", "channel": "PtSe₂", "contact": "Au", "contact_structure": "fcc", "contact_face": "(111)", "method": "One unstrained sheet on a slab of the contact, relaxed in r²SCAN+rVV10 by our DFT code, with 0.1 eV of Gaussian smearing, from a structure that the learned potential PET-MAD had chosen and relaxed. The free sheet's HSE06 band edges, with spin–orbit shifts from r²SCAN in VASP, are placed by the electrostatic potential at the sheet's innermost atoms. The values are the cells' weighted mean.", "check_against_measurements": {"summary": "Against published spectra of 18 monolayers on clean conductors (such as those of Bruix et al.), hole barriers were 0.20 eV off (root mean square, and 0.64 at worst), and the change from one channel to another 0.13 eV off, while three monolayer transistors' electron barriers (Xing et al. and Liu et al.) were 0.16 to 0.63 eV under the calculated ones. The change from one contact to another is much less sure: in those spectra it was 0.23 eV off, no better than predicting no change (0.20), and in devices, mostly of thicker flakes that were calculated as one sheet, it was 0.34 eV off against 0.42, a gain that rests on one laboratory's series, with only 5 of 14 large calculated changes measured at half their size or more. One more measured contact gave no result, as its relaxation didn't settle. A later comparison, with one spectrum each of MoSSe, WSSe, PtTe₂, phosphorene, arsenene and PbI₂ (such as that of Sakano et al.), was worse: their hole barriers were 0.38 eV off (0.73 for phosphorene), and a change of channel 0.41 eV, against 0.73 for predicting none. Beyond those, only the dichalcogenides of Mo and W, PtSe₂, InSe and GaSe were compared. The other properties, the metallic compounds and most of the other contacts weren't.", "properties": {"electron barrier": {"bar": "missed, with an error of 0.23 eV in a change of contact in spectra, against 0.20 for predicting no change, though it met the bar in devices and, over all the spectra, for a change of channel", "least_change_taken_as_resolved": "0.45 eV"}, "hole barrier": {"bar": "missed, with an error of 0.23 eV in a change of contact in spectra, against 0.20 for predicting no change, though it met the bar in devices and, over all the spectra, for a change of channel", "least_change_taken_as_resolved": "0.45 eV"}}, "failed": {"a barrier's change between two contacts, against spectra": "an error in a change of 0.23 eV, against a bar of 0.40 and 0.20 for predicting no change, though it beat that against devices"}}, "limits": "This is an ideal, clean and static contact to an undoped sheet, unlike a metal that is evaporated straight onto one. The free sheet's edges are moved rigidly, which leaves out the contact's screening of the gap and the mixing of their states. Barriers read from transistors can be far lower. Only Fe, Co and Ni have spin, and no charge density wave is looked for. The sheet can shift one thin slab's work function by up to about 0.3 eV.", "caution": "Some of these results are doubtful; see the notes after them.", "definitions": "The electron barrier is the sheet's conduction edge less the Fermi level, and the hole barrier the Fermi level less its valence edge. The spacing is between the two facing planes of atoms. The work of separation parts the two without letting either relax.", "free_sheet": {"lattice_A": [3.684, 3.684], "ionisation_energy_eV": 5.874, "electron_affinity_eV": 4.133}, "values": {"electron_barrier_eV": 0.78, "hole_barrier_eV": 0.961, "work_function_of_slab_underside_eV": 5.232, "vacuum_level_change_on_adding_sheet_eV": -0.407, "rigid_work_of_separation_J_per_m2": 0.798, "spacing_between_outer_planes_A": 2.636}, "cells": [{"contact_thickness": "4 planes", "contact_strains": [-0.0001, -0.0001], "area_A2": 152.83, "weight": 0.5, "values": {"electron_barrier_eV": 0.757, "hole_barrier_eV": 0.984, "work_function_of_slab_underside_eV": 5.237, "vacuum_level_change_on_adding_sheet_eV": -0.437, "rigid_work_of_separation_J_per_m2": 0.779, "spacing_between_outer_planes_A": 2.63}, "largest_force_eV_per_A": 0.017, "structure_from_learned_potential": {"cell_A": [[-3.684, 12.763, 0.0], [-9.211, -9.572, 0.0], [0.0, 0.0, 26.75]], "symbols": ["Pt", "Se", "Se", "Pt", "Se", "Se", "Pt", "Se", "Se", "Pt", "Se", "Se", "Pt", "Se", "Se", "Pt", "Se", "Se", "Pt", "Se", "Se", "Pt", "Se", "Se", "Pt", "Se", "Se", "Pt", "Se", "Se", "Pt", "Se", "Se", "Pt", "Se", "Se", "Pt", "Se", "Se", "Au", "Au", "Au", "Au", "Au", "Au", "Au", "Au", "Au", "Au", "Au", "Au", "Au", "Au", "Au", "Au", "Au", "Au", "Au", "Au", "Au", "Au", "Au", "Au", "Au", "Au", "Au", "Au", "Au", "Au", "Au", "Au", "Au", "Au", "Au", "Au", "Au", "Au", "Au", "Au", "Au", "Au", "Au", "Au", "Au", "Au", "Au", "Au", "Au", "Au", "Au", "Au", "Au", "Au", "Au", "Au", "Au", "Au", "Au", "Au", "Au", "Au", "Au", "Au", "Au", "Au", "Au", "Au", "Au", "Au", "Au", "Au", "Au", "Au", "Au", "Au", "Au", "Au", "Au", "Au", "Au", "Au", "Au", "Au"], "positions_A": [[-12.322, -6.596, 18.344], [-12.324, -4.474, 19.682], [-10.49, -5.549, 16.986], [-14.164, -3.407, 18.353], [-14.165, -1.294, 19.732], [-12.347, -2.333, 17.006], [-16.013, -0.223, 18.401], [-16.015, 1.907, 19.75], [-14.193, 0.835, 17.051], [-10.479, -3.419, 18.334], [-10.471, -1.29, 19.681], [-8.625, -2.36, 16.988], [-12.328, -0.231, 18.368], [-12.317, 1.903, 19.708], [-10.514, 0.824, 16.993], [-14.176, 2.965, 18.384], [-14.172, 5.103, 19.7], [-12.363, 4.009, 17.003], [-8.635, -0.238, 18.324], [-8.639, 1.904, 19.647], [-6.771, 0.819, 16.992], [-10.496, 2.962, 18.324], [-10.491, 5.085, 19.671], [-8.653, 4.045, 16.982], [-12.34, 6.159, 18.338], [-12.333, 8.279, 19.681], [-10.482, 7.236, 16.998], [-4.952, -0.226, 18.374], [-4.967, 1.919, 19.682], [-3.108, 0.814, 17.027], [-6.794, 2.973, 18.31], [-6.806, 5.087, 19.671], [-4.947, 4.047, 16.984], [-8.653, 6.163, 18.343], [-8.652, 8.274, 19.722], [-6.802, 7.259, 17.029], [-10.486, 9.342, 18.36], [-10.492, 11.478, 19.697], [-8.616, 10.411, 17.042], [0.016, 0.028, 14.317], [-1.316, 2.599, 14.307], [-2.912, 0.168, 14.331], [-4.49, -2.289, 14.339], [-6.053, -4.732, 14.311], [-7.621, -7.138, 14.287], [-2.626, 5.165, 14.295], [-4.223, 2.736, 14.29], [-5.82, 0.309, 14.306], [-7.386, -2.129, 14.303], [-8.949, -4.556, 14.295], [-3.922, 7.745, 14.322], [-5.52, 5.295, 14.292], [-7.112, 2.881, 14.27], [-8.69, 0.466, 14.274], [-10.257, -1.965, 14.292], [-5.246, 10.343, 14.343], [-6.826, 7.874, 14.335], [-8.409, 5.451, 14.287], [-9.984, 3.051, 14.276], [-11.557, 0.636, 14.307], [-11.492, 2.279, 11.884], [-9.123, -7.901, 11.884], [-1.491, -0.76, 11.884], [-3.07, -3.191, 11.884], [-8.334, 7.141, 11.884], [-9.913, 4.71, 11.884], [-1.228, 4.254, 11.884], [-2.807, 1.823, 11.884], [-4.386, -0.608, 11.884], [-5.965, -3.039, 11.884], [-7.544, -5.47, 11.884], [-2.544, 6.838, 11.884], [-4.123, 4.406, 11.884], [-5.702, 1.975, 11.884], [-7.281, -0.456, 11.884], [-8.86, -2.887, 11.884], [-3.86, 9.42, 11.884], [-5.439, 6.989, 11.884], [-7.018, 4.558, 11.884], [-8.597, 2.127, 11.884], [-10.176, -0.304, 11.884], [-10.088, 1.368, 9.464], [-11.404, 3.95, 9.464], [-3.772, 11.092, 9.464], [-5.351, 8.661, 9.464], [-6.93, 6.23, 9.464], [-8.509, 3.799, 9.464], [-9.036, -6.23, 9.464], [-1.404, 0.912, 9.464], [-2.983, -1.519, 9.464], [-4.562, -3.95, 9.464], [-9.825, 6.382, 9.464], [-10.352, -3.647, 9.464], [-2.72, 3.495, 9.464], [-4.298, 1.064, 9.464], [-5.878, -1.368, 9.464], [-7.457, -3.799, 9.464], [-2.456, 8.509, 9.464], [-4.035, 6.078, 9.464], [-5.614, 3.647, 9.464], [-7.193, 1.216, 9.464], [-8.772, -1.216, 9.464], [-8.685, 0.456, 7.0], [-10.001, 3.039, 7.0], [-11.58, 0.608, 7.0], [-3.948, 7.749, 7.0], [-5.527, 5.318, 7.0], [-7.106, 2.887, 7.0], [-7.632, -7.141, 7.0], [-3.684, 12.763, 7.0], [-5.264, 10.332, 7.0], [-6.842, 7.901, 7.0], [-8.422, 5.47, 7.0], [-8.948, -4.558, 7.0], [-1.316, 2.583, 7.0], [-2.895, 0.152, 7.0], [-4.474, -2.279, 7.0], [-6.053, -4.71, 7.0], [-10.264, -1.975, 7.0], [-2.632, 5.166, 7.0], [-4.211, 2.735, 7.0], [-5.79, 0.304, 7.0], [-7.369, -2.127, 7.0]]}, "structure_after_dft": {"cell_A": [[-3.684, 12.763, 0.0], [-9.211, -9.572, 0.0], [0.0, 0.0, 26.75]], "symbols": ["Pt", "Se", "Se", "Pt", "Se", "Se", "Pt", "Se", "Se", "Pt", "Se", "Se", "Pt", "Se", "Se", "Pt", "Se", "Se", "Pt", "Se", "Se", "Pt", "Se", "Se", "Pt", "Se", "Se", "Pt", "Se", "Se", "Pt", "Se", "Se", "Pt", "Se", "Se", "Pt", "Se", "Se", "Au", "Au", "Au", "Au", "Au", "Au", "Au", "Au", "Au", "Au", "Au", "Au", "Au", "Au", "Au", "Au", "Au", "Au", "Au", "Au", "Au", "Au", "Au", "Au", "Au", "Au", "Au", "Au", "Au", "Au", "Au", "Au", "Au", "Au", "Au", "Au", "Au", "Au", "Au", "Au", "Au", "Au", "Au", "Au", "Au", "Au", "Au", "Au", "Au", "Au", "Au", "Au", "Au", "Au", "Au", "Au", "Au", "Au", "Au", "Au", "Au", "Au", "Au", "Au", "Au", "Au", "Au", "Au", "Au", "Au", "Au", "Au", "Au", "Au", "Au", "Au", "Au", "Au", "Au", "Au", "Au", "Au", "Au", "Au"], "positions_A": [[-12.326, -6.6, 18.211], [-12.324, -4.48, 19.534], [-10.492, -5.558, 16.85], [-14.171, -3.409, 18.232], [-14.166, -1.303, 19.614], [-12.362, -2.328, 16.895], [-16.016, -0.225, 18.303], [-16.017, 1.908, 19.638], [-14.197, 0.83, 16.965], [-10.484, -3.421, 18.198], [-10.468, -1.298, 19.54], [-8.619, -2.358, 16.861], [-12.332, -0.233, 18.257], [-12.309, 1.9, 19.585], [-10.526, 0.818, 16.877], [-14.176, 2.959, 18.277], [-14.172, 5.108, 19.56], [-12.367, 3.993, 16.891], [-8.638, -0.239, 18.192], [-8.638, 1.902, 19.506], [-6.762, 0.811, 16.873], [-10.497, 2.957, 18.195], [-10.496, 5.082, 19.528], [-8.655, 4.047, 16.85], [-12.342, 6.154, 18.202], [-12.34, 8.275, 19.532], [-10.472, 7.242, 16.879], [-4.953, -0.228, 18.262], [-4.97, 1.926, 19.545], [-3.106, 0.797, 16.928], [-6.798, 2.971, 18.174], [-6.812, 5.077, 19.536], [-4.954, 4.046, 16.857], [-8.655, 6.16, 18.219], [-8.662, 8.268, 19.6], [-6.805, 7.267, 16.932], [-10.488, 9.342, 18.24], [-10.501, 11.479, 19.566], [-8.61, 10.41, 16.953], [0.014, 0.026, 14.286], [-1.316, 2.593, 14.254], [-2.911, 0.164, 14.296], [-4.493, -2.289, 14.299], [-6.051, -4.73, 14.276], [-7.614, -7.141, 14.239], [-2.63, 5.16, 14.239], [-4.228, 2.726, 14.25], [-5.821, 0.303, 14.278], [-7.39, -2.127, 14.266], [-8.949, -4.56, 14.238], [-3.93, 7.742, 14.287], [-5.522, 5.291, 14.259], [-7.115, 2.876, 14.225], [-8.698, 0.473, 14.234], [-10.263, -1.966, 14.241], [-5.253, 10.341, 14.3], [-6.828, 7.876, 14.296], [-8.402, 5.45, 14.253], [-9.986, 3.052, 14.236], [-11.567, 0.632, 14.278], [-11.492, 2.279, 11.889], [-9.123, -7.901, 11.889], [-1.491, -0.76, 11.889], [-3.07, -3.191, 11.889], [-8.334, 7.141, 11.889], [-9.913, 4.71, 11.889], [-1.228, 4.254, 11.889], [-2.807, 1.823, 11.889], [-4.386, -0.608, 11.889], [-5.965, -3.039, 11.889], [-7.544, -5.47, 11.889], [-2.544, 6.838, 11.889], [-4.123, 4.406, 11.889], [-5.702, 1.975, 11.889], [-7.281, -0.456, 11.889], [-8.86, -2.887, 11.889], [-3.86, 9.42, 11.889], [-5.439, 6.989, 11.889], [-7.018, 4.558, 11.889], [-8.597, 2.127, 11.889], [-10.176, -0.304, 11.889], [-10.088, 1.368, 9.545], [-11.404, 3.95, 9.545], [-3.772, 11.092, 9.545], [-5.351, 8.661, 9.545], [-6.93, 6.23, 9.545], [-8.509, 3.799, 9.545], [-9.036, -6.23, 9.545], [-1.404, 0.912, 9.545], [-2.983, -1.519, 9.545], [-4.562, -3.95, 9.545], [-9.825, 6.382, 9.545], [-10.352, -3.647, 9.545], [-2.72, 3.495, 9.545], [-4.298, 1.064, 9.545], [-5.878, -1.368, 9.545], [-7.457, -3.799, 9.545], [-2.456, 8.509, 9.545], [-4.035, 6.078, 9.545], [-5.614, 3.647, 9.545], [-7.193, 1.216, 9.545], [-8.772, -1.216, 9.545], [-8.685, 0.456, 7.156], [-10.001, 3.039, 7.156], [-11.58, 0.608, 7.156], [-3.948, 7.749, 7.156], [-5.527, 5.318, 7.156], [-7.106, 2.887, 7.156], [-7.632, -7.141, 7.156], [-3.684, 12.763, 7.156], [-5.264, 10.332, 7.156], [-6.842, 7.901, 7.156], [-8.422, 5.47, 7.156], [-8.948, -4.558, 7.156], [-1.316, 2.583, 7.156], [-2.895, 0.152, 7.156], [-4.474, -2.279, 7.156], [-6.053, -4.71, 7.156], [-10.264, -1.975, 7.156], [-2.632, 5.166, 7.156], [-4.211, 2.735, 7.156], [-5.79, 0.304, 7.156], [-7.369, -2.127, 7.156]]}}, {"contact_thickness": "5 planes", "contact_strains": [-0.0001, -0.0001], "area_A2": 152.83, "weight": 0.5, "values": {"electron_barrier_eV": 0.803, "hole_barrier_eV": 0.938, "work_function_of_slab_underside_eV": 5.227, "vacuum_level_change_on_adding_sheet_eV": -0.378, "rigid_work_of_separation_J_per_m2": 0.817, "spacing_between_outer_planes_A": 2.642}, "largest_force_eV_per_A": 0.009, "structure_from_learned_potential": {"cell_A": [[-3.684, 12.763, 0.0], [-9.211, -9.572, 0.0], [0.0, 0.0, 29.169]], "symbols": ["Pt", "Se", "Se", "Pt", "Se", "Se", "Pt", "Se", "Se", "Pt", "Se", "Se", "Pt", "Se", "Se", "Pt", "Se", "Se", "Pt", "Se", "Se", "Pt", "Se", "Se", "Pt", "Se", "Se", "Pt", "Se", "Se", "Pt", "Se", "Se", "Pt", "Se", "Se", "Pt", "Se", "Se", "Au", "Au", "Au", "Au", "Au", "Au", "Au", "Au", "Au", "Au", "Au", "Au", "Au", "Au", "Au", "Au", "Au", "Au", "Au", "Au", "Au", "Au", "Au", "Au", "Au", "Au", "Au", "Au", "Au", "Au", "Au", "Au", "Au", "Au", "Au", "Au", "Au", "Au", "Au", "Au", "Au", "Au", "Au", "Au", "Au", "Au", "Au", "Au", "Au", "Au", "Au", "Au", "Au", "Au", "Au", "Au", "Au", "Au", "Au", "Au", "Au", "Au", "Au", "Au", "Au", "Au", "Au", "Au", "Au", "Au", "Au", "Au", "Au", "Au", "Au", "Au", "Au", "Au", "Au", "Au", "Au", "Au", "Au", "Au", "Au", "Au", "Au", "Au", "Au", "Au", "Au", "Au", "Au", "Au", "Au", "Au", "Au", "Au", "Au", "Au", "Au", "Au", "Au", "Au", "Au"], "positions_A": [[-13.176, -2.207, 20.745], [-13.179, -0.072, 22.077], [-11.318, -1.14, 19.415], [-15.036, 0.995, 20.754], [-15.029, 3.113, 22.109], [-13.184, 2.088, 19.421], [-16.872, 4.184, 20.764], [-16.865, 6.308, 22.112], [-15.004, 5.259, 19.435], [-11.334, 1.005, 20.75], [-11.342, 3.114, 22.127], [-9.496, 2.091, 19.424], [-13.185, 4.19, 20.791], [-13.186, 6.31, 22.158], [-11.336, 5.274, 19.469], [-15.019, 7.368, 20.785], [-15.026, 9.51, 22.109], [-13.152, 8.424, 19.46], [-9.494, 4.19, 20.8], [-9.492, 6.31, 22.169], [-7.682, 5.256, 19.446], [-11.337, 7.376, 20.825], [-11.339, 9.512, 22.155], [-9.514, 8.421, 19.467], [-13.17, 10.569, 20.78], [-13.184, 12.704, 22.101], [-11.329, 11.614, 19.431], [-5.806, 4.176, 20.769], [-5.799, 6.311, 22.11], [-3.96, 5.232, 19.416], [-7.659, 7.37, 20.798], [-7.648, 9.505, 22.126], [-5.843, 8.425, 19.424], [-9.5, 10.568, 20.79], [-9.497, 12.7, 22.112], [-7.675, 11.618, 19.42], [-11.331, 13.766, 20.765], [-11.333, 15.883, 22.121], [-9.5, 14.825, 19.413], [0.017, -0.03, 16.724], [-1.325, 2.564, 16.743], [-2.885, 0.148, 16.716], [-4.459, -2.255, 16.727], [-6.038, -4.687, 16.758], [-7.619, -7.163, 16.761], [-2.649, 5.171, 16.719], [-4.211, 2.734, 16.719], [-5.785, 0.312, 16.724], [-7.383, -2.11, 16.739], [-8.969, -4.559, 16.755], [-3.946, 7.758, 16.695], [-5.514, 5.328, 16.711], [-7.091, 2.883, 16.726], [-8.687, 0.449, 16.71], [-10.286, -1.975, 16.714], [-5.247, 10.336, 16.697], [-6.812, 7.928, 16.73], [-8.39, 5.48, 16.754], [-9.981, 3.014, 16.734], [-11.577, 0.592, 16.695], [-11.492, 2.279, 14.301], [-9.123, -7.901, 14.301], [-1.491, -0.76, 14.301], [-3.07, -3.191, 14.301], [-8.334, 7.141, 14.301], [-9.913, 4.71, 14.301], [-1.228, 4.254, 14.301], [-2.807, 1.823, 14.301], [-4.386, -0.608, 14.301], [-5.965, -3.039, 14.301], [-7.544, -5.47, 14.301], [-2.544, 6.838, 14.301], [-4.123, 4.406, 14.301], [-5.702, 1.975, 14.301], [-7.281, -0.456, 14.301], [-8.86, -2.887, 14.301], [-3.86, 9.42, 14.301], [-5.439, 6.989, 14.301], [-7.018, 4.558, 14.301], [-8.597, 2.127, 14.301], [-10.176, -0.304, 14.301], [-10.088, 1.368, 11.889], [-11.404, 3.95, 11.889], [-3.772, 11.092, 11.889], [-5.351, 8.661, 11.889], [-6.93, 6.23, 11.889], [-8.509, 3.799, 11.889], [-9.036, -6.23, 11.889], [-1.404, 0.912, 11.889], [-2.983, -1.519, 11.889], [-4.562, -3.95, 11.889], [-9.825, 6.382, 11.889], [-10.352, -3.647, 11.889], [-2.72, 3.495, 11.889], [-4.298, 1.064, 11.889], [-5.878, -1.368, 11.889], [-7.457, -3.799, 11.889], [-2.456, 8.509, 11.889], [-4.035, 6.078, 11.889], [-5.614, 3.647, 11.889], [-7.193, 1.216, 11.889], [-8.772, -1.216, 11.889], [-8.685, 0.456, 9.467], [-10.001, 3.039, 9.467], [-11.58, 0.608, 9.467], [-3.948, 7.749, 9.467], [-5.527, 5.318, 9.467], [-7.106, 2.887, 9.467], [-7.632, -7.141, 9.467], [-3.684, 12.763, 9.467], [-5.264, 10.332, 9.467], [-6.842, 7.901, 9.467], [-8.422, 5.47, 9.467], [-8.948, -4.558, 9.467], [-1.316, 2.583, 9.467], [-2.895, 0.152, 9.467], [-4.474, -2.279, 9.467], [-6.053, -4.71, 9.467], [-10.264, -1.975, 9.467], [-2.632, 5.166, 9.467], [-4.211, 2.735, 9.467], [-5.79, 0.304, 9.467], [-7.369, -2.127, 9.467], [-7.281, -0.456, 7.0], [-8.597, 2.127, 7.0], [-10.176, -0.304, 7.0], [-2.544, 6.838, 7.0], [-4.123, 4.406, 7.0], [-5.702, 1.975, 7.0], [-9.913, 4.71, 7.0], [-11.492, 2.279, 7.0], [-3.86, 9.42, 7.0], [-5.439, 6.989, 7.0], [-7.018, 4.558, 7.0], [-7.544, -5.47, 7.0], [-9.123, -7.901, 7.0], [-1.491, -0.76, 7.0], [-3.07, -3.191, 7.0], [-8.334, 7.141, 7.0], [-8.86, -2.887, 7.0], [-1.228, 4.254, 7.0], [-2.807, 1.823, 7.0], [-4.386, -0.608, 7.0], [-5.965, -3.039, 7.0]]}, "structure_after_dft": {"cell_A": [[-3.684, 12.763, 0.0], [-9.211, -9.572, 0.0], [0.0, 0.0, 29.169]], "symbols": ["Pt", "Se", "Se", "Pt", "Se", "Se", "Pt", "Se", "Se", "Pt", "Se", "Se", "Pt", "Se", "Se", "Pt", "Se", "Se", "Pt", "Se", "Se", "Pt", "Se", "Se", "Pt", "Se", "Se", "Pt", "Se", "Se", "Pt", "Se", "Se", "Pt", "Se", "Se", "Pt", "Se", "Se", "Au", "Au", "Au", "Au", "Au", "Au", "Au", "Au", "Au", "Au", "Au", "Au", "Au", "Au", "Au", "Au", "Au", "Au", "Au", "Au", "Au", "Au", "Au", "Au", "Au", "Au", "Au", "Au", "Au", "Au", "Au", "Au", "Au", "Au", "Au", "Au", "Au", "Au", "Au", "Au", "Au", "Au", "Au", "Au", "Au", "Au", "Au", "Au", "Au", "Au", "Au", "Au", "Au", "Au", "Au", "Au", "Au", "Au", "Au", "Au", "Au", "Au", "Au", "Au", "Au", "Au", "Au", "Au", "Au", "Au", "Au", "Au", "Au", "Au", "Au", "Au", "Au", "Au", "Au", "Au", "Au", "Au", "Au", "Au", "Au", "Au", "Au", "Au", "Au", "Au", "Au", "Au", "Au", "Au", "Au", "Au", "Au", "Au", "Au", "Au", "Au", "Au", "Au", "Au", "Au"], "positions_A": [[-13.179, -2.209, 20.59], [-13.184, -0.077, 21.915], [-11.314, -1.147, 19.267], [-15.038, 0.99, 20.6], [-15.044, 3.104, 21.95], [-13.183, 2.095, 19.282], [-16.875, 4.18, 20.609], [-16.874, 6.301, 21.948], [-14.992, 5.262, 19.307], [-11.34, 1.001, 20.599], [-11.351, 3.097, 21.985], [-9.507, 2.098, 19.29], [-13.189, 4.186, 20.664], [-13.2, 6.306, 22.026], [-11.339, 5.275, 19.372], [-15.021, 7.368, 20.65], [-15.036, 9.514, 21.958], [-13.144, 8.417, 19.353], [-9.5, 4.185, 20.678], [-9.488, 6.302, 22.042], [-7.695, 5.257, 19.329], [-11.34, 7.372, 20.718], [-11.343, 9.52, 22.02], [-9.52, 8.41, 19.367], [-13.175, 10.566, 20.643], [-13.188, 12.708, 21.942], [-11.33, 11.595, 19.3], [-5.809, 4.174, 20.617], [-5.788, 6.302, 21.954], [-3.952, 5.231, 19.271], [-7.66, 7.366, 20.671], [-7.64, 9.507, 21.978], [-5.855, 8.413, 19.283], [-9.502, 10.564, 20.658], [-9.5, 12.705, 21.948], [-7.678, 11.604, 19.276], [-11.336, 13.763, 20.61], [-11.326, 15.872, 21.962], [-9.504, 14.823, 19.256], [0.014, -0.022, 16.675], [-1.324, 2.57, 16.686], [-2.885, 0.146, 16.638], [-4.463, -2.264, 16.669], [-6.051, -4.693, 16.703], [-7.626, -7.155, 16.704], [-2.654, 5.174, 16.662], [-4.214, 2.736, 16.636], [-5.792, 0.306, 16.636], [-7.386, -2.118, 16.682], [-8.971, -4.559, 16.701], [-3.955, 7.763, 16.623], [-5.526, 5.336, 16.644], [-7.101, 2.884, 16.645], [-8.697, 0.444, 16.636], [-10.291, -1.978, 16.661], [-5.245, 10.334, 16.63], [-6.829, 7.926, 16.677], [-8.405, 5.476, 16.695], [-9.99, 3.018, 16.68], [-11.582, 0.591, 16.628], [-11.492, 2.279, 14.281], [-9.123, -7.901, 14.281], [-1.491, -0.76, 14.281], [-3.07, -3.191, 14.281], [-8.334, 7.141, 14.281], [-9.913, 4.71, 14.281], [-1.228, 4.254, 14.281], [-2.807, 1.823, 14.281], [-4.386, -0.608, 14.281], [-5.965, -3.039, 14.281], [-7.544, -5.47, 14.281], [-2.544, 6.838, 14.281], [-4.123, 4.406, 14.281], [-5.702, 1.975, 14.281], [-7.281, -0.456, 14.281], [-8.86, -2.887, 14.281], [-3.86, 9.42, 14.281], [-5.439, 6.989, 14.281], [-7.018, 4.558, 14.281], [-8.597, 2.127, 14.281], [-10.176, -0.304, 14.281], [-10.088, 1.368, 11.927], [-11.404, 3.95, 11.927], [-3.772, 11.092, 11.927], [-5.351, 8.661, 11.927], [-6.93, 6.23, 11.927], [-8.509, 3.799, 11.927], [-9.036, -6.23, 11.927], [-1.404, 0.912, 11.927], [-2.983, -1.519, 11.927], [-4.562, -3.95, 11.927], [-9.825, 6.382, 11.927], [-10.352, -3.647, 11.927], [-2.72, 3.495, 11.927], [-4.298, 1.064, 11.927], [-5.878, -1.368, 11.927], [-7.457, -3.799, 11.927], [-2.456, 8.509, 11.927], [-4.035, 6.078, 11.927], [-5.614, 3.647, 11.927], [-7.193, 1.216, 11.927], [-8.772, -1.216, 11.927], [-8.685, 0.456, 9.573], [-10.001, 3.039, 9.573], [-11.58, 0.608, 9.573], [-3.948, 7.749, 9.573], [-5.527, 5.318, 9.573], [-7.106, 2.887, 9.573], [-7.632, -7.141, 9.573], [-3.684, 12.763, 9.573], [-5.264, 10.332, 9.573], [-6.842, 7.901, 9.573], [-8.422, 5.47, 9.573], [-8.948, -4.558, 9.573], [-1.316, 2.583, 9.573], [-2.895, 0.152, 9.573], [-4.474, -2.279, 9.573], [-6.053, -4.71, 9.573], [-10.264, -1.975, 9.573], [-2.632, 5.166, 9.573], [-4.211, 2.735, 9.573], [-5.79, 0.304, 9.573], [-7.369, -2.127, 9.573], [-7.281, -0.456, 7.178], [-8.597, 2.127, 7.178], [-10.176, -0.304, 7.178], [-2.544, 6.838, 7.178], [-4.123, 4.406, 7.178], [-5.702, 1.975, 7.178], [-9.913, 4.71, 7.178], [-11.492, 2.279, 7.178], [-3.86, 9.42, 7.178], [-5.439, 6.989, 7.178], [-7.018, 4.558, 7.178], [-7.544, -5.47, 7.178], [-9.123, -7.901, 7.178], [-1.491, -0.76, 7.178], [-3.07, -3.191, 7.178], [-8.334, 7.141, 7.178], [-8.86, -2.887, 7.178], [-1.228, 4.254, 7.178], [-2.807, 1.823, 7.178], [-4.386, -0.608, 7.178], [-5.965, -3.039, 7.178]]}}], "notes_on_the_results": {"known_limit": "For monolayer PtSe₂ on Au(111), the barriers depend on where in the sheet its HSE06 edges are lined up. If r²SCAN+rVV10's potential is read at the face that is away from the contact, in place of the innermost atoms, the electron barrier is about 0.14 eV lower, and the hole barrier as much higher, which is 8% of the sheet's gap. Which reading is the better is untested here, so that is an uncertainty, and not a correction. Both come from the same runs of our DFT code, and differ because the contact doesn't shift the potential evenly through the sheet.", "notes": ["some of the sheet's atoms lie about a bond's length from the contact's, so mixed states may lie in its gap"]}, "run_times": ["starting structure from the learned potential PET-MAD, 2 runs (123 to 144 atoms): 28 to 29 s each on 16 vCPUs (AMD EPYC).", "r²SCAN+rVV10 relaxation in our DFT code, 2 runs (123 to 144 atoms): 1,080 to 1,111 s each on 60 vCPUs (AMD EPYC).", "r²SCAN+rVV10 single point in our DFT code, 2 runs (123 to 144 atoms): 323 to 493 s each on 60 vCPUs (AMD EPYC).", "r²SCAN+rVV10 single points on the whole and its two parts in our DFT code, 2 runs (123 to 144 atoms): 292 to 309 s each on 60 vCPUs (AMD EPYC)."]}